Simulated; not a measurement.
{"formula": "BaLaPd2Sn4", "space_group": "Amm2", "property": "plasma frequency and Fermi velocity", "method": {"name": "r²SCAN", "program": "The DFT code and BoltzTraP2 26.3.1", "known_error": "In our tests on 28 metals, its plasma frequencies missed the measured ones by 13% in the median and were mostly too high, most of all in the magnets Fe and FeSn, at 1.7 and 2.6 times the measured."}, "notes": ["BoltzTraP2 interpolated the bands from 440 irreducible k-points. The sums over the Fermi surface are at 300 K, without spin–orbit coupling. The plasma frequency is Drude's, unscreened. All electrons are taken to have one mean free path λ, which isn't calculated. Correlations that make electrons heavier are left out."], "values": {"plasma_frequency_eV": 4.28, "rms_fermi_velocity_1e5_m_per_s": 6.87, "resistivity_times_mean_free_path_1e-16_ohm_m2": 18.9, "lowest_plasma_frequency_eV": 2.94, "highest_plasma_frequency_eV": 5.04, "resistivity_times_mean_free_path_along_best_axis_1e-16_ohm_m2": 13.4, "resistivity_times_mean_free_path_along_worst_axis_1e-16_ohm_m2": 40.2}, "structure": {"cell": {"a": 4.675, "b": 4.699, "c": 19.427}, "sites": [["Ba", "2a", 0, 0, 0], ["La", "2b", 0.5, 0, 0.2207], ["Pd", "2a", 0, 0, 0.7859], ["Pd", "2b", 0.5, 0, 0.4277], ["Sn", "2a", 0, 0, 0.3568], ["Sn", "2a", 0, 0, 0.6527], ["Sn", "2b", 0.5, 0, 0.5679], ["Sn", "2b", 0.5, 0, 0.8557]], "relaxed_in": "r²SCAN", "starting_structure": "a calculated one from the Open Quantum Materials Database"}, "ground_state": {"method": "r²SCAN", "program": "dft", "energy_above_hull_meV_per_atom": 9, "magnetic_order": "none"}, "notes_on_the_results": {"notes": ["The plasma frequency is 5.04 eV along a, 4.57 along b and 2.94 along c, with a root mean square of 4.28. On their own k-mesh, these sums have 0.40 states per eV and atom at the Fermi level.", "The resistivity times λ is 13.4 × 10⁻¹⁶ Ω m² along a, 16.8 along b and 40.2 along c, with a harmonic mean of 18.9."]}, "run_times": {"this_property": ["r²SCAN single point with band energies (8 atoms, 196 k-points, bands at 70 k-points): 36 s on 4 vCPUs (AMD EPYC).", "r²SCAN single point with band energies, 4 runs (8 atoms, 196 k-points): from 19 s (bands at 176 k-points) to 39 s (bands at 320 k-points) on 16 vCPUs (AMD EPYC), summing to 2.1 min.", "BoltzTraP2, band interpolation and Boltzmann transport, 3 runs (8 atoms): from 3 s (4 bands, 70 irreducible k-points) to 4 s (5 bands, 440 irreducible k-points) on 4 vCPUs (AMD EPYC), summing to 11 s.", "Together these used 37 vCPU-minutes."]}}